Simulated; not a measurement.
{"formula": "Ba3F8", "space_group": "Cm", "property": "electric field gradients and quadrupole couplings", "method": {"name": "r²SCAN", "program": "dft", "known_error": "In our tests on 74 crystals, none a known magnet or with a U, 83 quadrupole couplings lay typically 10% from the measured ones, but small ones can be far off, and in four salts with nearly degenerate d orbitals Fe's Mössbauer splittings were mostly 1.6 to 3 times too large."}, "notes": ["The gradients are for atoms at rest. Vzz is the tensor's principal value of largest size. A coupling is the size of eQVzz/h, for the isotope's tabulated quadrupole moment Q (Stone, IAEA, INDC(NDS)-0833, 2021). A site's number counts its element's sites in the structure's order.", "The gradients are those of the magnetic state, whose order, uneven filling of the orbitals or slight distortion can give a site a gradient or an asymmetry that the structure's symmetry forbids. Where it makes a site's atoms differ, the largest is given. An NQR line leaves out the hyperfine field of that order, which would split it.", "The remaining notes are on the crystal's structure and ground state.", "Where the moments lie on non-metals, the gap in r²SCAN can be far narrower than a hybrid functional's.", "r²SCAN can choose the wrong magnetic order, or give one to a crystal that really has none."], "caution": "Some of these results are doubtful; see the notes after them.", "structure": {"cell": {"a": 7.738, "b": 11.626, "c": 4.328, "beta": 94.58}, "sites": [["Ba", "2a", 0, 0, 0], ["Ba", "4b", 0.0308, 0.3181, 0.4941], ["F", "2a", 0.4301, 0, 0.1047], ["F", "2a", 0.6386, 0, 0.8808], ["F", "4b", 0.1124, 0.2192, 0.0089], ["F", "4b", 0.2144, 0.0832, 0.5301], ["F", "4b", 0.3554, 0.3732, 0.4862]], "relaxed_in": "r²SCAN", "starting_structure": "a calculated one from the Alexandria database"}, "values": {"sites": {"Ba1": {"Vzz_1e21_V_per_m2": 7.95, "asymmetry": 0.51, "Vzz_axis": "along a (towards a neighbouring F)", "isotope": "137Ba", "quadrupole_coupling_size_MHz": 45.4, "highest_NQR_line_MHz": 23.6}, "Ba2": {"Vzz_1e21_V_per_m2": 3.44, "asymmetry": 0.39, "Vzz_axis": "towards a neighbouring F", "isotope": "137Ba", "quadrupole_coupling_size_MHz": 19.7, "highest_NQR_line_MHz": 10.1}, "F1": {"Vzz_1e21_V_per_m2": 25.8, "asymmetry": 0.01}, "F2": {"Vzz_1e21_V_per_m2": 22.4, "asymmetry": 0.03}, "F3": {"Vzz_1e21_V_per_m2": -0.4, "asymmetry": 0.32}, "F4": {"Vzz_1e21_V_per_m2": 25.2, "asymmetry": 0.06}, "F5": {"Vzz_1e21_V_per_m2": 0.75, "asymmetry": 0.87}}}, "ground_state": {"method": "r²SCAN", "program": "dft", "energy_above_hull_meV_per_atom": 74, "magnetic_order": "ferromagnetic", "kind_of_order_is_decided_in_this_method": false}, "notes_on_the_results": {"notes": ["Where the asymmetry is near 1, Vzz's sign and axis say little.", "The remaining notes are on the crystal's structure and ground state.", "The magnetic order is undecided, since the lowest states are too close to rank with confidence."]}, "run_times": {"this_property": ["r²SCAN single point with electric field gradients (11 atoms, 200 k-points, spin-polarised): 30 s on 16 vCPUs (AMD EPYC)."]}}